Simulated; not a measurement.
{"formula": "TiNbGe", "space_group": "I4/mmm", "property": "orbital make-up of the electronic states", "method": {"name": "r²SCAN, with Löwdin's projections of the states", "program": "our DFT code", "known_error": "In our tests on 61 crystals, our DFT code and VASP agreed within 0.05 eV on a centre and 1 point on a share nine times in ten, but another choice of orbitals often changes a share by 10 to 60% of itself, and typically moves a centre by 0.1 eV, or by 0.3 for an early metal's d and 0.7 for a metal's p."}, "notes": ["Our DFT code projects the states on free atoms' orbitals, made orthogonal by Löwdin's method, and our own script averages over energy, so counts and shares are approximate.", "A shell's centre is the mean energy of the middle 80% of its filled states, over all its element's atoms, and its marks are the means around their 10% and 90% points. Its count includes its share of the bonds, so a formally empty shell has one too.", "Energies are from the Fermi level, and states are counted down to −17 eV. A shell may have gaps between its marks, so its centre is a mean and needn't be a level. Weight in a distant band can pull a mark far out, and the centre too.", "Densities of states are of both spins, and are converged to about 5%, except beside narrow peaks and in dips. Those at the Fermi level are averaged over about 0.1 eV, so beside a steep edge they take in its tail.", "The rest of the states lies in shells that aren't named, such as most elements' outer s, or in no orbital, as between the atoms. Most metals' empty p shells aren't projected on, so their neighbours' counts and shares take in part of that weight."], "structure": {"cell": {"a": 3.775, "c": 14.279}, "sites": [["Ti", "4e", 0, 0, 0.1742], ["Nb", "4c", 0, 0.5, 0], ["Ge", "4e", 0, 0, 0.3566]], "relaxed_in": "r²SCAN", "starting_structure": "a calculated one from the Alexandria database"}, "values": {"filled_shells": {"Ti 3d": {"electrons_per_atom": 2.9, "centre_eV": -1.54, "lower_mark_eV": -4.4, "upper_mark_eV": -0.3}, "Nb 4d": {"electrons_per_atom": 4.4, "centre_eV": -2.24, "lower_mark_eV": -5.1, "upper_mark_eV": -0.5}, "Ge 4s": {"electrons_per_atom": 1.3, "centre_eV": -9.14, "lower_mark_eV": -10.0, "upper_mark_eV": -6.4}, "Ge 4p": {"electrons_per_atom": 3.1, "centre_eV": -3.04, "lower_mark_eV": -4.7, "upper_mark_eV": -1.5}}, "states_at_the_fermi_level_per_eV_per_atom": 0.53, "mean_states_per_eV_per_atom_in_ranges_from_the_fermi_level": {"−1.5 to 0 eV": 0.74, "−0.3 to 0 eV": 0.69, "0 to 0.3 eV": 0.38, "0 to 1.5 eV": 0.74}, "shares_at_the_fermi_level_percent": {"Ti 3d": 48, "Nb 4d": 35, "Ge 4p": 7, "the rest": 9}, "states_at_the_fermi_level_per_eV_per_atom_of_its_element": {"Ti 3d": 0.77, "Nb 4d": 0.57, "Ge 4s": 0.007, "Ge 4p": 0.11}}, "ground_state": {"method": "r²SCAN", "program": "our DFT code", "energy_above_hull_meV_per_atom": 46, "magnetic_order": "none"}, "notes_on_the_results": {"notes": ["Within 1.5 eV of the Fermi level the density of states, per eV and atom and averaged over about 0.1 eV, is highest (1.36) at the upper end of that range. Within 1.5 eV of the Fermi level it is lowest (0.31) at +0.25 eV.", "The remaining notes are on the crystal's structure and ground state.", "The crystal lies 46 meV per atom above another structure of this formula, one from OQMD in space group P-62m."]}, "run_times": {"this_property": ["Our DFT code, r²SCAN single point with density of states (6 atoms, 10×10×10 k-mesh, 18×18×18 k-mesh for the density of states): 20 s on 16 vCPUs (Intel Xeon)."]}}